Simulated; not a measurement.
{"step": "Si3H8* → SiH3SiH2* + SiH3*", "covered_by": "(Cp)*, 3 in the cell, or 1.9 a nm²", "abbreviations": {"Cp": "cyclopentadienyl, C5H5"}, "face": "NiSi(111)", "about": "Part of a network of reactions for the thermal atomic layer deposition of NiSi on itself. The slab was cut from the crystal at rev-vdW-DF2's lattice (a = 5.156, b = 3.364, c = 5.600 Å), and is 8.2 Å thick, with its lowest 57% of atoms held and Ni and Si outermost. In rev-vdW-DF2 it had the lowest surface energy, by only 1 to 3%, of 39 endings of 9 low-index faces that aren't polar, each in its smallest cell, at chemical potentials midway between those of the film's equilibria with its two neighbouring solids. In rev-vdW-DF2's tests of this slab with Cl, CO and an adatom, a finer k-mesh than the energies' moved an energy of adsorption by up to 0.01 eV (0.8%), a wider cell (where the site was the same) by 0.009 eV (0.7%), and more held layers by 0.03 eV (2.3%), where the percentages are of those energies' mean size.", "method": "Plane-wave PAW DFT in our DFT code. rev-vdW-DF2 made the structures and vibrations, from starts that learned potentials proposed, and r²SCAN+rVV10, optB88-vdW and RPBE are single points on those structures. optB88-vdW is close kin to rev-vdW-DF2, so their agreement shows little. RPBE has no dispersion, so it binds large fragments too weakly, to the slab and to each other. A star marks what is adsorbed. Energies are electronic, with no zero-point energy unless they say so. PET-MAD ran with D3 dispersion. The slab is Ni56Si64, with its lowest 68 atoms held, in a cell of 1.54 nm² by 27.5 Å, with a dipole correction. Its k-mesh is 2×2 shifted for structures and 3×3 shifted for energies, which are extrapolated from a Gaussian smearing of 0.2 eV. Each energy had a search for lower electronic states. rev-vdW-DF2's also tested for a magnet, and the other methods have spin only where it found one. In a bond or a structure the slab's atoms are marked (s) and the layer's (l), and z is from the slab's highest atom under the layer alone. Atoms count as bonded within 1.22 times the sum of their covalent radii plus 0.1 Å, and hollows of different stacking aren't told apart. Wavenumbers are with the slab held still, so by the reduced mass the stretch of a bond to one of its atoms is too low, by up to about half where that atom is much the lighter. The layer is held still too, so the stretch of a heavy atom's bond to one of its light atoms can be several times too low. The layer's copies are spectators, and whatever the equation names is added to them. Every structure has that same count, which stay whole on the slab but are arranged anew, and its energy is taken against the layer alone, as its own search arranged it, which needn't be the lowest way. What is added can squeeze the spectators into the rest of a small cell, which can cost more than on a wide face at this coverage. Only a metal atom that is added, bare or in a complex, may bond to spectators, and not if one of its ligands is their like. Any other bond to one counts as another species, and so as another step. Whether such a layer would form, or last at a process's temperature, isn't tested here. Each reactant and product is at its lowest found, in a cell of its own with the whole layer. But Si3H8* was sought by landing the free molecule, so a lower form may lie behind a barrier. A path may pass through such a form, and the values still count from the given one.", "the_layer_alone_in_rev-vdW-DF2": {"copies_by_their_bonds": {"C to 1 Si (×3)": 3}}, "search": "The learned potential PET-MAD began 18 scans and 40 guesses with the bonds half made, tried tops in 80 further arrangements of the spectators, and refined the lowest. DFT tried 2 of its lowest paths, and a lower one may exist. Moves between sites, of the spectators too, are taken to be faster than the step.", "known_errors": ["Against 15 barriers of small molecules on Ru, Rh, Ir and NiAl, derived from measurements (three are those of functionals that match molecular beams, one of them RPBE), the mean absolute error was 0.41 eV (46% of the mean size) in rev-vdW-DF2, 0.50 (55%) in r²SCAN+rVV10, 0.35 (39%) in optB88-vdW and 0.16 (18%) in RPBE. On average rev-vdW-DF2 put the 7 from the gas 0.56 eV (77%) too low, the 5 splittings on the surface 0.29 eV (31%) too low and the 3 recombinations 0.28 eV (22%) too high. In rev-vdW-DF2, 29 differences between them of over 0.2 eV (0.87 on average) were 58% off, and 86% had the right sign. So rev-vdW-DF2 missed our pass mark (0.2 eV and 25%, with differences under 50% off and 85% right in sign). RPBE met it. Trends between faces are barely tested. No measured case had a halogen, a precursor or a large ligand, or was on Mo or a silicide.", "That check is of clean faces. Among spectators only two values were checked, water's binding among O on Ru and CO's barrier to burning among O on Rh (with 0.44 of a layer, against the measured 0.5), and the mean absolute error was 0.18 eV (20% of the mean size) in rev-vdW-DF2, 0.33 (37%) in r²SCAN+rVV10, 0.18 (21%) in optB88-vdW and 0.27 (30%) in RPBE. These are too few for a pass.", "A lower arrangement may exist. A fragment that is no step's reactant has seldom had such a start.", "Of 161 random states and tops on covered faces, a search twice as long from another seed found one lower by over 0.1 eV for 29 (18%), by 1.12 eV at most, and only a higher one for 25. It found one for 1 of the 2 that had none.", "In 14 random cases with no spin in the narrower cells, VASP's r²SCAN+rVV10 gave the saddles' heights over their two ends within 0.008 eV of this program's on average (1.0% of their mean size), and 0.04 eV at worst."], "outcome": "The top is a saddle that was converged on DFT's forces, with a negative curvature along its mode. DFT relaxations from its two sides gave the structures before and after it. Those could stop at 0.05 eV/Å, so either may be a shelf and no true minimum.", "top_above_the_reactants_eV": {"covered": {"r²SCAN+rVV10": 0.67, "optB88-vdW": 0.98, "RPBE": 1.03}, "clean": {"rev-vdW-DF2": 0.53, "r²SCAN+rVV10": 0.39, "optB88-vdW": 0.81, "RPBE": 0.87}}, "top_above_the_free_molecule_eV": {"covered": {"r²SCAN+rVV10": 0.09, "optB88-vdW": 0.19, "RPBE": 1.41, "signs": "agree"}, "clean": {"rev-vdW-DF2": -0.07, "r²SCAN+rVV10": -0.25, "optB88-vdW": 0.14, "RPBE": 1.15}}, "top_above_the_products_eV": {"covered": {"r²SCAN+rVV10": 2.36, "optB88-vdW": 2.52, "RPBE": 2.54}, "clean": {"rev-vdW-DF2": 1.95, "r²SCAN+rVV10": 1.98, "optB88-vdW": 2.23, "RPBE": 2.26}}, "reaction_energy_eV": {"covered": {"rev-vdW-DF2": -1.52, "r²SCAN+rVV10": -1.69, "optB88-vdW": -1.54, "RPBE": -1.51, "range": "0.18 eV, 12% of their mean size (0.17 eV without RPBE)", "signs": "agree"}, "clean": {"rev-vdW-DF2": -1.43, "r²SCAN+rVV10": -1.6, "optB88-vdW": -1.42, "RPBE": -1.39}}, "rise_of_the_top_from_the_clean_face_eV": {"r²SCAN+rVV10": 0.33, "optB88-vdW": 0.05, "RPBE": 0.26, "signs": "agree"}, "entrance": "PET-MAD pressed the molecule through the layer onto the slab and lifted it off in several ways, and DFT relaxed only the highest point of the lowest one or two, with the height of its centre held and springs that keep its bonds from stretching far, which can raise it. A point whose layer then moved by over 0.8 Å is passed over, so the easiest way in may be lower. It lay 4.7 Å from the slab, and at -0.21 eV against the free molecule in rev-vdW-DF2. So no clear barrier over the gas was seen, but the potential may hide one further in. The layer moved by up to 0.6 Å in that relaxation, so a point further in may lie higher.", "rates": {"about": "By transition-state theory, at kT/h over the highest in free energy of the top and the two sides, with no tunnelling, diffusion or count of equivalent paths. Where two fragments meet, a constant is per site, and is to be multiplied by both coverages. The adsorbate's atoms vibrate harmonically on a rigid slab, with imaginary modes and those under 50 cm⁻¹ raised to that, which understates the entropy of what is loosely bound. They leave out the layer's own vibrations and the entropy of its arrangements.", "°C": [200, 300, 400], "forward": {"rev-vdW-DF2_zero_point_change_to_the_top_eV": -0.08, "rev-vdW-DF2_prefactor_over_the_top_at_300_°C_per_s": "9.5e+10", "log10_rate_constant_per_s": {"rev-vdW-DF2": [3.8, 5.0, 5.9], "r²SCAN+rVV10": [4.7, 5.8, 6.6], "optB88-vdW": [1.4, 3.0, 4.2], "RPBE": [0.8, 2.6, 3.8], "range": [3.9, 3.2, 2.8], "range_without_RPBE": [3.3, 2.8, 2.4]}}, "backward": {"rev-vdW-DF2_zero_point_change_to_the_top_eV": -0.07, "rev-vdW-DF2_prefactor_over_the_top_at_300_°C_per_s": "3.2e+11", "log10_rate_constant_per_s": {"rev-vdW-DF2": [-12.0, -7.9, -5.0], "r²SCAN+rVV10": [-12.8, -8.6, -5.6], "optB88-vdW": [-14.6, -10.1, -6.9], "RPBE": [-14.8, -10.2, -7.0], "range": [2.8, 2.3, 2.0], "range_without_RPBE": [2.6, 2.2, 1.9]}}, "from_the_gas": {"about": "Of an ideal gas that is trapped at every collision, and then either leaves or takes this step, on 15 sites a nm². It assumes a free way to where the path begins, which may be a ready hole in the layer, so the real chance may be orders of magnitude lower.", "collisions_per_site_and_s_at_10_Pa": [8400.0, 7600.0, 7000.0], "log10_chance_per_collision_if_the_way_in_is_free": {"rev-vdW-DF2": [-7.1, -6.8, -6.5], "r²SCAN+rVV10": [-6.3, -6.1, -5.9], "optB88-vdW": [-7.4, -7.0, -6.7], "RPBE": [-20.3, -17.7, -15.8], "range": [14.0, 11.6, 9.9], "range_without_RPBE": [1.1, 0.9, 0.8]}}}, "in_rev-vdW-DF2": {"apart": {"Si3H8*": "it lies clear of the slab", "SiH3SiH2*": "Si to 1 Si", "SiH3*": "Si to 1 Si"}, "along_the_path": {"before": {"eV_against_the_top_on_the_structures_mesh": -0.74, "parting_Si5–Si8_Å": 2.36, "bonded": "Si to 1 Ni and 1 Si; H to 1 Ni"}, "top": {"eV_against_the_top_on_the_structures_mesh": 0.0, "parting_Si5–Si8_Å": 2.82, "bonded": "Si to 1 Si; Si to 1 Ni and 1 Si; H to 1 Ni; H to 1 Si"}, "after": {"eV_against_the_top_on_the_structures_mesh": -0.22, "parting_Si5–Si8_Å": 3.56, "bonded": "Si to 1 Si; Si to 1 Ni and 1 Si; H to 1 Ni; H to 1 Si"}}, "at_the_top": {"bonds_to_the_slab_Å": {"Si5–Si(s)": [2.48], "Si8–Ni(s)": [2.42], "Si8–Si(s)": [2.56], "H9–Ni(s)": [1.53], "H11–Si(s)": [1.65]}, "own_bonds_Å": {"Si1–H2": 1.5, "Si1–H3": 1.51, "Si1–H4": 1.5, "Si1–Si5": 2.35, "Si5–H6": 1.53, "Si5–H7": 1.51, "Si5–Si8": 2.82, "Si8–H9": 1.78, "Si8–H10": 1.53, "Si8–H11": 1.69}, "bader_charge_e": -0.59, "bader_charges_e": {"Si1": 1.81, "Si5": 1.31, "Si8": 1.2}, "work_function_eV": {"the_layer_alone": 3.72, "with_it": 4.12}, "wavenumbers_cm-1": "92i 58 84 100 112 156 196 208 240 283 337 415 440 467 509 576 623 653 678 842 895 898 921 934 1232 1398 1733 1910 1936 2057 2058 2101 2120", "to_the_nearest_spectators_Å": ["H6–H(l) 2.67", "Si1–H(l) 2.79", "Si5–H(l) 3.01"], "structure_Å": "Si1 0.00 0.00 3.59; H2 0.20 -1.28 2.84; H3 -1.42 -0.01 4.09; H4 0.89 -0.04 4.80; Si5 0.61 1.90 2.35; H6 -0.69 2.70 2.32; H7 1.48 2.70 3.28; Si8 2.76 0.10 2.06; H9 2.86 -1.55 1.38; H10 3.92 -0.40 2.93; H11 3.85 1.25 1.47; Si(s) 0.92 2.43 -0.05; Ni(s) 2.58 -1.08 -0.05; Si(s) 3.98 0.76 -0.10; H(l) -3.29 2.09 2.47; H(l) -2.11 -1.38 2.40; H(l) -0.23 4.74 2.83"}}, "notes": ["Some of the clean face's values are from a cell of another width.", "In RPBE the reactant lies above the free molecule at this structure, so barriers and rates from that state mean little there."], "doubts": ["Some of these results are doubtful; see the notes after them."], "notes_on_the_results": {"doubts": ["In rev-vdW-DF2 3 of 5 starts of Si3H8* on the clean face didn't stay as they were. The lowest of those became SiH3SiH2SiH2* + H*, 0.87 eV below the given state, which may be short-lived."]}, "run_times": ["a search for a fragment's layers with the learned potential PET-MAD (200 atoms): 3,803 s on 16 vCPUs (AMD EPYC).", "anneals by molecular dynamics, and relaxations with a learned potential, and not DFT (150 atoms): 98 s on one shared H100.", "relaxations with a learned potential, and not DFT (150 atoms): 2 s on one shared H100.", "rev-vdW-DF2 relaxation of a slab in our DFT code, 4 runs (150 atoms): 101 to 175 s each on 16 vCPUs (AMD EPYC).", "rev-vdW-DF2 single point on a slab in our DFT code, with a search for lower electronic states, 3 runs (150 to 161 atoms): 179 to 680 s each on 16 vCPUs (AMD EPYC, Intel Xeon).", "a search for a fragment's poses with the learned potential PET-MAD (131 atoms): 1,126 s on 16 vCPUs (AMD EPYC).", "a search for a step's saddles with the learned potential PET-MAD, 2 runs (131 to 161 atoms): 4,322 to 7,601 s each on 16 vCPUs (AMD EPYC).", "a search for a fragment's poses among spectators with the learned potential PET-MAD (161 atoms): 3,266 s on 16 vCPUs (Intel Xeon).", "rev-vdW-DF2 search for a saddle and its ends in our DFT code, with the learned potential PET-MAD choosing the steps (161 atoms): 3,722 s on 16 vCPUs (Intel Xeon).", "r²SCAN+rVV10 single point on a slab in our DFT code, with a search for lower electronic states, 2 runs (150 to 161 atoms): 307 to 418 s each on 16 vCPUs (AMD EPYC).", "optB88-vdW single point on a slab in our DFT code, with a search for lower electronic states, 2 runs (150 to 161 atoms): 88 to 120 s each on 16 vCPUs (AMD EPYC, Intel Xeon).", "RPBE single point on a slab in our DFT code, with a search for lower electronic states, 2 runs (150 to 161 atoms): 64 to 110 s each on 16 vCPUs (AMD EPYC, Intel Xeon).", "rev-vdW-DF2 force constants of an adsorbate by finite differences in our DFT code, 2 runs (161 atoms): 927 to 1,842 s each on 16 vCPUs (Intel Xeon)."]}